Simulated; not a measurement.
{"subject": "Segregation of Ta in place of Co to the coincidence interface of Si-terminated CoSi2(111) with two sheets of graphene", "series": ["Guests in place of Co at the coincidence interface of Si-terminated CoSi2(111) with two sheets of graphene, in which the guest changes", "Ta in place of Co at the interfaces of CoSi2 (fluorite), in which the other material or the faces that meet changes"], "method": "Plane-wave PAW r²SCAN+rVV10, at a cutoff of 510 eV, with no spin–orbit coupling, zero-point energy or entropy. The periodic cell has 192 sites and one guest for every 1.10 nm² of the interface, 11.3 Å from its images. Its size is fixed, and its second interface, whose atoms are held, is 13.9 Å away across the CoSi2. The learned potential PET-MAD proposed forms at the interface from 21 starts. r²SCAN+rVV10 relaxed 5 of those forms, mostly the likeliest to be lowest. The perfect crystal, in a cell of 96 sites, was searched likewise. Throughout, the perfect crystal included, the guest replaces one Co atom. It may prefer another sort of site, which isn't compared here. A guest beside a vacancy wasn't tried, and a large one may lie lower there. Nor was it tried on the sites of the C or inside that, where it may lie lower. Relaxations ran to 0.015 eV/Å, looser than the program's default, on 4 k-points with a Gaussian smearing of 0.25 eV. Each energy is a single point on 27 k-points, at a smearing of 0.15 eV, with a search for lower electronic states, extrapolated to no smearing. In those the program solves a few k-points and interpolates to the rest, which isn't its default, and the search's trials take a coarser mesh. The other cells' meshes are about as dense. The other methods are such single points on r²SCAN+rVV10's lowest structures, scaled to their own volume of CoSi2: rev-vdW-DF2 (390 eV, lengths × 1.0081) and RPBE+D4 (390 eV, lengths × 0.994). Neighbours are an element's atoms up to 1.25 times as far as its nearest. A segregation energy is a form's energy less that of the guest's lowest form in the perfect crystal, so a negative one means that the interface binds it. The perfect crystal's lowest form was also relaxed in r²SCAN in a cell of 324 sites. That changes its lowest energy by -0.17 eV in r²SCAN, and the segregation energies count from there. r²SCAN+rVV10, rev-vdW-DF2 and RPBE+D4 take r²SCAN's change. Whether the guest would dissolve or precipitate isn't tested.", "known_errors": "In our tests on 6 cases at interfaces, twice the area moved the lowest segregation energy by 0.04 eV on average (8% of the mean size, and at most 0.11 eV), and the change in the work of separation by 0.07 eV on average (8% of the mean size, and at most 0.18 eV). Harder searches on other potentials found a form over 0.05 eV lower, in the bulk or at the interface, in none of 20 random cases, and on the faces in 4 of 20. None of those tests had a compound wire or SiO2. ", "lab_check": "Too few measurements could be compared to pass or fail our segregation energies at interfaces. Against the only one, a loosely measured enthalpy at Al's interface with Al₂O₃, r²SCAN bound the guest too weakly, by 57% of the measured size.", "clean_interface": {"method": "r²SCAN+rVV10", "surface_cells_of_wire_and_partner": [3, 7], "angle_between_their_shortest_lattice_vectors_deg": 10.9, "wire_strain_percent": 0, "partner_principal_strains_percent": [0.1, 0.1], "wire_thickness_A": 13.9, "partner_thickness_A": 6.7, "wire_atoms_in_a_full_layer": 27, "wire_atoms_added_at_the_interface": 0, "wires_outer_layers": [{"atoms": 27, "spacing_from_the_partners_first_layer_A": 4.1}], "pairs_across_the_interface": {"Co-C": {"shortest_A": 4.15}, "Si-C": {"shortest_A": 3.4}}, "a_layer_of_the_wire": "It has 3 planes, over which its values are means. The outermost plane is 3.41 Å from the partner's first layer.", "work_of_separation_J_m2": 0.4, "work_of_parting_one_layer_within_the_wire_J_m2": 3.67, "found_by": "learned potentials' searches over translations and the number of the wire's formula units, with the lowest forms relaxed in r²SCAN+rVV10. The orientation and termination were chosen, and the interface was kept sharp."}, "doubts": ["Some of these results are doubtful; see the notes after them."], "in_the_perfect_crystal": [{"form": "off its site, with one Co site left empty 2.6 Å away", "r²SCAN+rVV10": {"site_without_the_guest": {"neighbours": "8 Si at a mean 2.30 Å", "Voronoi_volume_A3": 10.5}, "guest_off_that_site_A": 2.65, "guest_to_neighbours_A": {"Si": [2.49, 2.49, 2.49, 2.49, 2.5, 2.5, 2.51, 2.51], "Co": [2.61, 2.63, 2.63, 2.63, 2.63]}, "guest_Voronoi_volume_A3": 11.4, "largest_move_of_the_host_A": 0.21, "guest_Bader_charge_e": 0.96}}], "at_the_interface": [{"form": "in place of Co, 0.5 Å from the plane", "such_places_per_nm2": 8.2, "note": "The boundary slid or rebuilt around the guest, so this energy belongs to the cell's coverage and not to a lone atom.", "r²SCAN+rVV10": {"site_without_the_guest": {"neighbours": "7 Si at a mean 2.28 Å", "Voronoi_volume_A3": 12.6}, "guest_off_that_site_A": 2.95, "guest_to_neighbours_A": {"C": [2.49, 2.5, 2.5, 2.53, 2.55, 2.57], "Si": [2.5, 2.52, 2.52, 2.63], "Co": [2.79, 2.83]}, "guest_Voronoi_volume_A3": 14.3, "largest_move_of_the_host_A": 0.63, "guest_Bader_charge_e": 1.25, "segregation_energy_eV": -1.74}}, {"form": "in place of Co, 1.8 Å from the plane", "such_places_per_nm2": 8.2, "r²SCAN+rVV10": {"site_without_the_guest": {"neighbours": "7 Si at a mean 2.28 Å", "Voronoi_volume_A3": 12.6}, "guest_off_that_site_A": 0.72, "guest_to_neighbours_A": {"Si": [2.46, 2.55, 2.57, 2.58, 2.61, 2.75, 2.81], "Co": [3.22, 3.36, 3.5]}, "guest_Voronoi_volume_A3": 18.6, "largest_move_of_the_host_A": 0.95, "guest_Bader_charge_e": 0.89, "segregation_energy_eV": -0.72}}], "lowest_form": {"segregation_energy_eV": {"r²SCAN+rVV10": -0.72, "rev-vdW-DF2": -0.61, "RPBE+D4": -1.5}, "agreement": "The methods agree on the sign. In r²SCAN+rVV10, rev-vdW-DF2 and RPBE+D4 the interface binds the guest. They span 0.89 eV, or 59% of the largest."}, "cohesion": {"method": "The cell is parted between its two materials by 13 Å of vacuum, with a dipole correction, and relaxed. The change in the work of separation is the guest's energy on the faces less that in its lowest form at the interface (Rice and Wang's measure), so a positive one strengthens it and a negative one embrittles it. This is ideal brittle parting, with no plasticity, and it matters only as far as the guest gathers there. r²SCAN+rVV10 relaxed 3 of the potential's forms on the faces. The two materials stay joined at the cell's second interface.", "lab_check": "This sort missed its lab check, of the sign of a guest's effect on adhesion. With the guest in the lowest form that counted on either face, r²SCAN (in some cases r²SCAN+rVV10) had the right sign in 12 of 13 cases where it lowers a measured adhesion, and in 6 of 11 where it raises one (3 of 11 before we found values on oxides' faces unsound, and stopped counting them). With the guest kept on the wire's face those were 9 of 13 and 9 of 11. Most of the measurements are loose, and a bare face can be far more reactive than a real one.", "with_the_guest_on_the_face_of_the_wire": {"form": "in place of Co, 0.1 Å beneath the outermost plane of the face of CoSi2", "r²SCAN+rVV10": {"site_without_the_guest": {"neighbours": "7 Si at a mean 2.28 Å"}, "guest_off_that_site_A": 0.73, "guest_to_neighbours_A": {"Si": [2.46, 2.57, 2.57, 2.58, 2.62, 2.74, 2.81], "Co": [3.18, 3.32, 3.5]}, "largest_move_of_the_host_A": 1.01, "guest_Bader_charge_e": 0.9, "change_in_work_function_eV": -0.25, "segregation_energy_eV": -0.75}, "change_in_work_of_separation_eV_per_guest": {"r²SCAN+rVV10": -0.03, "rev-vdW-DF2": -0.01, "RPBE+D4": 0.08}, "at_this_coverage": {"r²SCAN+rVV10": {"J_m2": 0.0, "percent_of_the_clean_work": -1.1}}, "agreement": "In RPBE+D4 it raises the work of this parting, which may not be the easiest. In r²SCAN+rVV10 and rev-vdW-DF2 the value is within 0.05 eV of zero. They span 0.11 eV, or 138% of the largest."}, "with_the_guest_on_the_face_of_the_other_material": "No form there counted, so there's no value, though that parting may be the easier one."}, "structure": {"about": "The lowest form at the interface, relaxed in r²SCAN+rVV10, in Å, from the guest outwards. The interface is normal to z.", "cell": [[5.63, 9.751, 0.0], [-11.259, 0.0, 0.0], [0.0, 0.0, 20.642]], "atoms": "Ta 0.00 0.00 0.00; Si -1.51 1.22 -1.52; Si 0.67 2.44 0.31; Si -2.06 -1.38 0.68; Si 0.58 -2.12 -1.35; Si 2.40 -1.03 0.18; Si 0.41 0.08 -2.72; Si 2.28 1.14 -1.20; Co -3.18 0.08 -0.49; Co -1.30 -3.07 -0.45; Co -1.32 3.21 -0.50; C 0.09 0.78 3.58; C 1.16 -0.15 3.57; C -1.25 0.32 3.59; C 0.90 -1.54 3.58; Si -3.30 2.28 0.11; C -1.51 -1.08 3.60; Co 2.43 -3.21 -0.56; Si -3.27 -2.10 -1.35; Co -1.42 1.17 -3.70; C -0.44 -2.01 3.60; Co 0.50 -2.07 -3.60; C 0.36 2.18 3.58; Co 2.45 3.38 -0.53; Co 4.23 0.08 -0.54; Si 0.56 -4.29 0.10; Co 2.30 1.15 -3.51; Si -3.29 0.07 -2.85; C 2.51 0.32 3.56; Si -1.37 -3.15 -2.80; C -2.32 1.25 3.57; Si -1.37 3.34 -2.85; Si 0.52 4.40 -1.30; Si -1.38 -1.00 -4.37; C 1.70 2.64 3.57; C 1.97 -2.47 3.56; C -0.71 3.10 3.57; C 2.77 1.71 3.55; C -2.86 -1.54 3.59; Si 4.28 2.25 0.10; Si 2.38 -3.17 -2.84; C -2.05 2.64 3.56; Si 4.26 -2.09 -1.31; Si 0.48 2.24 -4.35; Si 2.38 3.34 -2.81; C -0.71 -3.40 3.59; Si 2.37 -0.99 -4.34; Si 4.22 0.08 -2.82; C 3.58 -0.61 3.55; C -3.66 0.78 3.57; Si -5.13 -1.01 0.08; C 3.31 -2.00 3.55; Co -3.25 -2.09 -3.60; Si -3.23 -4.21 0.08; C -3.93 -0.61 3.58; C 1.70 -3.86 3.56; C -3.13 -2.94 3.58; C 0.36 -4.33 3.56; C -2.05 -3.86 3.58; Co 0.50 4.41 -3.59; C 1.97 4.03 3.56; C -0.44 4.50 3.55; C 4.11 2.17 3.54; Si -3.30 2.26 -4.36; C -3.13 3.57 3.55; Co 4.24 -2.08 -3.60; Co -5.13 -3.18 -0.58; C 4.92 -0.15 3.56; Si 0.50 -4.25 -4.33; Si -1.39 1.17 -5.96; Si 0.49 -2.08 -5.90; Si 4.30 4.48 -1.27; Si 6.14 1.14 -1.28; C 5.19 1.25 3.55; Si 2.36 1.17 -5.85; Si 4.21 2.24 -4.30; C -5.27 -1.07 3.56; C 2.77 -4.79 3.54; C 3.31 4.50 3.56; C -4.47 -3.40 3.57; C 4.38 3.57 3.55; Si -5.15 -3.17 -2.86; Si -5.14 -1.00 -4.34; Co -1.39 -1.01 -6.66; Si -3.26 -4.26 -4.34; C -0.05 -0.53 6.89; C 0.22 0.86 6.88; Co 6.14 3.33 -0.53; C -5.54 -2.47 3.56; Co 0.50 2.25 -6.64; Si -3.26 -2.08 -5.90; C -1.39 -1.00 6.89; Co 4.25 4.44 -3.57; Co 2.37 -0.99 -6.63; C 1.02 -1.46 6.89; C -0.85 1.79 6.88; Co 6.10 1.16 -3.58; C 1.56 1.32 6.88; C -2.46 -0.07 6.89; C -2.19 1.32 6.89; C 2.36 -1.00 6.89; Si 0.49 4.42 -5.89; C 2.63 0.39 6.89; Si 0.49 0.09 -7.41; C -1.66 -2.39 6.89; C 0.76 -2.86 6.88; Si 6.12 3.33 -2.82; Si 4.24 -2.08 -5.91; C -0.59 3.18 6.88; C -4.73 -4.79 3.56; C 1.83 2.72 6.88; C 6.52 1.71 3.55; C -0.58 -3.32 6.88; Co -3.28 2.26 -6.65; C 0.75 3.64 6.88; C 5.72 4.03 3.55; C -3.80 -0.53 6.88; Co 0.49 -4.25 -6.63; C 3.44 -1.93 6.89; C -3.27 2.25 6.89; C 3.97 0.86 6.89; C -3.00 -2.86 6.89; C 1.83 -3.78 6.88; Si -3.27 0.08 -7.41; Co 4.23 2.25 -6.61; Si -1.39 -3.17 -7.41; C -1.66 4.11 6.89; Si -6.98 -4.33 0.10; C 3.17 3.18 6.89; C -4.07 -1.93 6.88; Si -1.39 3.34 -7.41; C 6.79 3.10 3.55; C -6.88 -2.93 3.55; C 3.17 -3.32 6.89; C -3.00 3.64 6.89; C -0.85 -4.71 6.88; C 4.24 2.25 6.89; Si 2.36 -3.16 -7.41; C -4.87 0.39 6.88; Co -5.14 -1.00 -6.64; Si 2.37 3.33 -7.41; Si 4.24 4.42 -5.88; C 4.78 -1.46 6.88; Co -3.26 -4.25 -6.64; C 5.04 -0.07 6.88; Si 4.24 0.09 -7.41; Si 6.11 1.17 -5.89; C -3.27 -4.25 6.89; C 3.44 4.57 6.89; C -7.15 -4.33 3.54; C -5.41 -2.39 6.88; Si -1.39 -1.00 -8.93; Si 0.49 2.25 -8.93; Si 8.06 4.38 -1.30; C 5.58 2.72 6.89; Si -7.01 -4.25 -4.34; Si 2.36 -1.00 -8.93; C -4.61 -4.71 6.89; Si -5.14 -3.16 -7.41; C -5.68 -3.78 6.89; Co 0.49 0.08 -9.70; C 6.65 1.79 6.89; Si -3.27 2.25 -8.93; Co 8.00 4.41 -3.59; Si 0.49 -4.25 -8.93; C 5.85 4.11 6.88; Si 4.24 2.25 -8.93; Si 6.10 3.34 -7.41; Co -3.27 0.08 -9.70; Co -1.39 -3.16 -9.70; Co -1.39 3.34 -9.70; Si -5.14 -1.00 -8.93; Si -3.27 -4.25 -8.93; Si -1.39 1.17 10.29; Co 2.36 -3.17 -9.70; Si 0.49 -2.08 10.29; Co 2.36 3.33 -9.70; Co -7.01 -4.25 -6.64; Co 4.24 0.09 -9.70; Si 2.36 1.17 10.29; C -7.02 -4.25 6.89; Si 7.99 4.42 -5.90; C 7.19 4.57 6.88; Si -3.27 -2.08 10.29; Si 0.49 4.42 10.29; Si 4.24 -2.08 10.29; Co -5.14 -3.17 -9.70; Co 6.12 3.34 -9.70; Si 4.24 4.42 10.29; Si 6.12 1.17 10.29; Si -7.02 -4.25 -8.93; Si 7.99 4.42 10.29"}, "notes_on_the_results": {"doubts": ["A form at the interface that relaxed about 1.0 eV lower isn't counted, since in it the host slid or rebuilt."]}, "run_times": ["r²SCAN+rVV10 stresses of the perfect crystal, for its lattice, in the DFT code (3 atoms): 8 s on 16 vCPUs (AMD EPYC).", "relaxations with the learned potential PET-MAD, which propose the guest's sites, 3 runs (96 to 192 atoms): 131 to 347 s each on 16 vCPUs (AMD EPYC, Intel Xeon).", "r²SCAN+rVV10 relaxation, 21 runs (96 to 192 atoms): 94 to 3,690 s each on 8 vCPUs (AMD EPYC, AMD EPYC 9755, Intel Xeon, Intel Xeon 6975P-C).", "r²SCAN+rVV10 single point, with a search for lower electronic states, in the DFT code, 2 runs (96 atoms): 682 to 1,364 s each on 8 vCPUs (Intel Xeon).", "rev-vdW-DF2 stresses of the perfect crystal, for its lattice, in the DFT code (3 atoms): 11 s on 16 vCPUs (AMD EPYC).", "rev-vdW-DF2 single point, with a search for lower electronic states, in the DFT code, 2 runs (96 atoms): 274 to 304 s each on 8 vCPUs (AMD EPYC, Intel Xeon).", "RPBE+D4 stresses of the perfect crystal, for its lattice, in the DFT code (3 atoms): 8 s on 16 vCPUs (AMD EPYC).", "RPBE+D4 single point, with a search for lower electronic states, in the DFT code, 2 runs (96 atoms): 157 to 206 s each on 8 vCPUs (AMD EPYC).", "r²SCAN+rVV10 single point, with a search for lower electronic states, in the DFT code (192 atoms): 673 s on 16 vCPUs (AMD EPYC).", "r²SCAN+rVV10 single point, with a search for lower electronic states, in the DFT code, 3 runs (192 atoms): 40 to 65 s each on one H100.", "rev-vdW-DF2 single point, with a search for lower electronic states, in the DFT code, 2 runs (192 atoms): 37 to 39 s each on one H100.", "rev-vdW-DF2 single point, with a search for lower electronic states, in the DFT code, 2 runs (192 atoms): 21 to 27 s each on one H200.", "RPBE+D4 single point, with a search for lower electronic states, in the DFT code, 2 runs (192 atoms): 28 to 37 s each on one H100.", "RPBE+D4 single point, with a search for lower electronic states, in the DFT code, 2 runs (192 atoms): 22 to 26 s each on one H200.", "r²SCAN+rVV10 single point, with a search for lower electronic states, in the DFT code (192 atoms): 79 s on one H200.", "r²SCAN relaxation (96 atoms): 85 s on 8 vCPUs (AMD EPYC).", "r²SCAN single point, with a search for lower electronic states, in the DFT code, 2 runs (96 atoms): 340 to 707 s each on 8 vCPUs (AMD EPYC, Intel Xeon).", "r²SCAN relaxation (324 atoms): 14 s on one H100.", "r²SCAN single point, with a search for lower electronic states, in the DFT code, 2 runs (324 atoms): 81 to 94 s each on one H100."]}